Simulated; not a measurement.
{"formula": "BaCrO4", "space_group": "Pnma", "property": "the gap and the moments in a hybrid functional", "method": {"name": "a hybrid functional, starting from the crystal as relaxed in r²SCAN", "program": "dft", "settings": {"hybrid": "r2SCAN0"}, "run_in": "r²SCAN0", "as_run": ["The DFT code calculated the crystal as relaxed in r²SCAN, with no atom moved, in r²SCAN0, which has 25% exact exchange at every range, with the rest of exchange and correlation from r²SCAN."], "in_general": "Bands and any moments are made self-consistent in the hybrid from the ground state's magnetic order, with atoms held and without spin–orbit coupling. The less a crystal screens, the more exact exchange it needs. In our tests against 125 nonmagnetic solids' measured gaps, HSE06 was mostly nearer where PBE0 gave under 5 eV, which averaged 0.5 too wide. PBE0 was nearer above. Beyond 6.5 eV both fell short. The DFT code gives the levels and the moments, and our own scripts find the band edges among them."}, "notes": ["The DFT code calculated the crystal as relaxed in r²SCAN, with no atom moved, in r²SCAN0, which has 25% exact exchange at every range, with the rest of exchange and correlation from r²SCAN."], "values": {"band_gap_by_r²SCAN0_in_eV": 5.4}, "structure": {"cell": {"a": 9.102, "b": 5.534, "c": 7.337}, "sites": [["Ba", "4c", 0.1836, 0.25, 0.1556], ["Cr", "4c", 0.058, 0.25, 0.6939], ["O", "4c", 0.1822, 0.25, 0.5334], ["O", "4c", 0.3907, 0.25, 0.8856], ["O", "8d", 0.0816, 0.0091, 0.8222]], "relaxed_in": "r²SCAN", "starting_structure": "a calculated one from the Materials Project"}, "notes_on_the_results": {"notes": ["Band gap (r²SCAN0): 5.40 eV, indirect, from the zone-boundary point k = (0.5, 0, 0.5) to Γ. The least direct gap is 5.41 eV, at Γ. r²SCAN's own gap is 3.24 eV, and its least direct gap is 3.26 eV. Here k is in the reciprocal axes of the conventional cell."]}, "run_times": {"this_calculation": ["r²SCAN0 single point with band energies (24 atoms, 18 k-points, bands at 6 k-points): 4.4 min on 16 vCPUs (Intel Xeon)."]}}